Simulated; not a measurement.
{"formula": "NH4Mn(HCO2)3", "space_group": "Pna2_1", "property": "a calculation that gave no result", "of": {"calculation": "magnetocrystalline anisotropy", "settings": {"functional": "r2SCAN", "self-consistent": false}}, "method": {"name": "magnetocrystalline anisotropy, for the crystal as relaxed in r²SCAN+U+rVV10 (U = 1.7 eV on Mn)", "program": "dft"}, "notes": ["The remaining notes are on the crystal's structure and ground state.", "In our tests on oxides of divalent Mn or Ni, the gap in r²SCAN with a U was mostly too narrow, by up to 1.8 eV.", "r²SCAN+U+rVV10 can choose the wrong magnetic order, or give one to a crystal that really has none."], "caution": "The crystal's structure or ground state is in some doubt; see the notes after the results.", "structure": {"cell": {"a": 6.795, "b": 9.337, "c": 10.548}, "sites": [["N", "4a", 0.1566, 0.1316, -0.0017], ["H", "4a", 0.0135, 0.1024, 0.0207], ["H", "4a", 0.0617, 0.2342, 0.3688], ["H", "4a", 0.1407, 0.7668, 0.0652], ["H", "4a", 0.163, 0.1691, 0.9069], ["H", "4a", 0.2077, 0.2064, 0.0611], ["H", "4a", 0.1962, 0.9759, 0.344], ["H", "4a", 0.2463, 0.0433, 0.0061], ["Mn", "4a", 0.1054, 0.4963, 0.2091], ["C", "4a", 0.0506, 0.7908, 0.796], ["C", "4a", 0.196, 0.4658, 0.9219], ["C", "4a", 0.2475, 0.2887, 0.6391], ["O", "4a", 0.0175, 0.462, 0.8956], ["O", "4a", 0.0665, 0.7045, 0.7046], ["O", "4a", 0.1505, 0.9018, 0.813], ["O", "4a", 0.1498, 0.4017, 0.6255], ["O", "4a", 0.2306, 0.1989, 0.7271], ["O", "4a", 0.2339, 0.9573, 0.533]], "relaxed_in": "r²SCAN+U+rVV10 (U = 1.7 eV on Mn)", "starting_structure": "a measured one from the Crystallography Open Database"}, "ground_state": {"method": "r²SCAN+U+rVV10", "program": "dft", "energy_above_hull_meV_per_atom": 102, "magnetic_order": "antiferromagnetic", "kind_of_order_is_decided_in_this_method": false}, "notes_on_the_results": {"notes": ["The anisotropy is not settled, since the spins' response to spin–orbit coupling comes out unstable. An unstable response may be the method's fault, or the calculated collinear order may be no minimum.", "The remaining notes are on the crystal's structure and ground state.", "The magnetic order is undecided, since the lowest states are too close to rank with confidence.", "The gap depends on the order: in r²SCAN+U+rVV10 and on the same k-points, another state, with a net moment of 2.5 μB per formula unit, has a gap that is 0.11 eV narrower."]}, "run_times": {"this_calculation": ["r²SCAN single point with force-theorem magnetic anisotropy, stopped by an error, 3 runs (72 atoms, 16 k-points, spin-polarised): 3.4 to 6.0 min each on 16 vCPUs (AMD EPYC), summing to 13 min."]}}